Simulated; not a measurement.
{"formula": "K3Na3SrI8", "space_group": "R-3m", "property": "orbital make-up of the electronic states", "method": {"name": "r²SCAN+rVV10, with Löwdin's projections of the states", "program": "our DFT code", "known_error": "In our tests on 61 crystals, our DFT code and VASP agreed within 0.05 eV on a centre and 1 point on a share nine times in ten, but another choice of orbitals often changes a share by 10 to 60% of itself, and typically moves a centre by 0.1 eV, or by 0.3 for an early metal's d and 0.7 for a metal's p."}, "notes": ["Our DFT code projects the states on free atoms' orbitals, made orthogonal by Löwdin's method, and our own script averages over energy, so counts and shares are approximate.", "A shell's centre is the mean energy of the middle 80% of its filled states, over all its element's atoms, and its marks are the means around their 10% and 90% points. Its count includes its share of the bonds, so a formally empty shell has one too.", "Energies are from the valence-band top, and states are counted down to −17 eV. A shell may have gaps between its marks, so its centre is a mean and needn't be a level. Weight in a distant band can pull a mark far out, and the centre too.", "The shares of the highest filled and the lowest empty state are means over any states that are degenerate with them. Those within 0.3 eV can differ, since a flatter band nearby can outweigh that state.", "The empty d shell of Sr is projected on for the shares, and not for the counts.", "The d shell of Sr is wide enough to take in part of the neighbours' states, so its weight in the filled states can be too high.", "These states are calculated without spin–orbit coupling, which would split I 5p.", "The remaining notes are on the crystal's structure and ground state.", "The gap of a halide in r²SCAN+rVV10 is typically 25 to 35% too narrow, by our tests.", "With spin–orbit coupling a gap in r²SCAN+rVV10 is usually too narrow, so it needn't be nearer the real one than the gap without."], "caution": "Some of these results are doubtful; see the notes after them.", "structure": {"cell": {"a": 9.315, "c": 23.951}, "sites": [["K", "9d", 0.5, 0, 0.5], ["Na", "9e", 0.5, 0, 0], ["Sr", "3a", 0, 0, 0], ["I", "6c", 0, 0, 0.2583], ["I", "18h", 0.1691, 0.8309, 0.0761]], "relaxed_in": "r²SCAN+rVV10", "starting_structure": "a calculated one from the Alexandria database"}, "values": {"filled_shells": {"K 3p": {"electrons_per_atom": 6.0, "centre_eV": -12.44, "lower_mark_eV": -12.5, "upper_mark_eV": -12.3}, "I 5p": {"electrons_per_atom": 5.7, "centre_eV": -0.82, "lower_mark_eV": -1.6, "upper_mark_eV": -0.3}}, "shares_within_0.3_eV_of_the_valence_band_top_percent": {"I 5p": 99, "the rest": 1}, "shares_within_0.3_eV_of_the_conduction_band_bottom_percent": {"Sr 4d": 8, "I 5p": 3, "the rest": 89}, "shares_of_the_highest_filled_state_percent": {"I 5p": 99, "the rest": 1}, "shares_of_the_lowest_empty_state_percent": {"Sr 4d": 5, "I 5p": 1, "the rest": 95}}, "ground_state": {"method": "r²SCAN+rVV10", "program": "our DFT code", "energy_above_hull_meV_per_atom": 14, "magnetic_order": "none"}, "notes_on_the_results": {"notes": ["The highest energy at which K 3p holds most of the states is −12.38 eV, and the next band begins 1.15 eV above that.", "The rest of the states lies in shells that aren't named, such as most elements' outer s, or in no orbital, as between the atoms. At the conduction-band bottom it is so large that the named shells are a poor description. Most metals' empty p shells aren't projected on, so their neighbours' counts and shares take in part of that weight."]}, "run_times": {"this_property": ["Our DFT code, r²SCAN+rVV10 single point with density of states, 2 runs (15 atoms, 4×4×4 k-mesh, 8×8×8 k-mesh for the density of states): 39 to 64 s each on 16 vCPUs (Intel Xeon).", "Of these, the runs added for the analysis of the shells (methods run: r²SCAN+rVV10) used 10 vCPU-minutes.", "Of these, the runs added for the analysis of the band edges (methods run: r²SCAN+rVV10) used 17 vCPU-minutes.", "A calculation may also rest on runs that weren't added for it."]}}